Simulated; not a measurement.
{"formula": "MgGa3", "space_group": "I4/mmm", "property": "optical response and colour of a metal", "method": {"name": "r²SCAN", "program": "dft", "known_error": "In our tests on 21 metals, its reflectance near 633 nm missed the measured one by 4 percentage points in the median, but by 19 to 28 in copper, TiN and AuAl₂, and in an earlier test by 38 in VN."}, "notes": ["The spectrum is that of independent particles, without local fields or spin–orbit coupling. The free electrons' damping isn't calculated, but taken as 0.1 eV. The transitions between bands are smeared by 0.1 eV, and their lifetimes, which would smooth peaks and dips, are left out.", "A reflectance is a flat surface's at normal incidence, and the colour is that of its mirror reflection in daylight. They and ε are means over polarisations. The film is free-standing and has that mean ε, and the sunlight is AM1.5G. The sphere is far smaller than the wavelength, and a value for a range is a mean over photon energy.", "The lowest plasmon is taken as the first energy at which ε₁ rises through zero with an ε₂ under 2, or under 5 if that zero is sharp. The strongest peak of energy loss can lie far higher. Over 8 eV ε₁ often grazes zero, so the plasmon can be many eV wide, and another zero could have counted. Its energy hasn't been tested against measurement."], "caution": "The crystal's structure or ground state is in some doubt; see the notes after the results.", "structure": {"cell": {"a": 4.092, "c": 8.532}, "sites": [["Mg", "2a", 0, 0, 0], ["Ga", "2b", 0, 0, 0.5], ["Ga", "4d", 0, 0.5, 0.25]], "relaxed_in": "r²SCAN", "starting_structure": "a calculated one from the Alexandria database"}, "values": {"unscreened_plasma_energy_of_free_electrons_eV": 9.73, "polarisation_of_plasmon_and_onset": "none, as they are those of the mean ε", "lowest_plasmon_eV": 13.63, "interband_onset_eV": null, "reflectance_percent": {"450 nm": 88, "550 nm": 88, "633 nm": 88, "650 nm": 87}, "permittivity_at_633_nm": {"ε1": -53, "ε2": 31}, "interband_ε2": {"0.5 eV": 59, "0.75 eV": 97, "1 eV": 70, "1.25 eV": 70, "1.5 eV": 68, "2 eV": 27, "3 eV": 7.7, "5 eV": 1.5}, "plasmonic_quality_−ε1/ε2_at_633_nm": 1.7, "colour_CIELAB": {"L*": 95, "a*": 0, "b*": 0, "C*": 0}, "sunlight_absorbed_by_an_opaque_piece_percent": 13, "daylight_through_a_10_nm_film_percent": 8, "width_of_hyperbolic_range_eV": 0.0, "absorption_of_a_small_sphere_in_water_um2_per_um3": {"400 to 700 nm": 3.4, "700 to 1350 nm": 1.2}, "mean_interband_ε2_from_800_to_2500_nm": 74}, "ground_state": {"method": "r²SCAN", "program": "dft", "energy_above_hull_meV_per_atom": 90, "magnetic_order": "none"}, "notes_on_the_results": {"notes": ["The free electrons' plasma energy is 9.73 eV (9.7 across c and 9.8 along c). With the transitions between bands, the lowest plasmon lies at 13.63 eV, where the mean ε₁ rises through zero and ε₂, with the free electrons' part, is 0.06.", "Up to 8 eV, the mean ε₂ of the transitions between bands has a local peak of 103 at 0.8 eV. It is already over 1 at 0.3 eV, the lowest energy that is looked at, so no onset is given. A clear window, in which it stays under 1 just above the plasmon, is looked for only where the plasmon lies under 5 eV.", "The absorption of a small sphere of it in water has no strong, clear peak between 0.5 and 5 eV, but rises to 36 μm² per μm³ by 5 eV. The sphere's plasmon needs ε₁ near −3.5 and a small ε₂.", "The remaining notes are on the crystal's structure and ground state.", "Another structure of this formula, one from the Materials Project in space group Pm-3m, lies 11 meV per atom below the crystal."]}, "run_times": {"this_property": ["r²SCAN single point with independent-particle optics (4 atoms, 864 k-points, 48 bands, k·p interpolation between the k-points): 35 s on 4 vCPUs (AMD EPYC)."]}}